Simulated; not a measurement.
{"formula": "Ti5Se4", "space_group": "I4/m", "property": "vacancy", "of": {"defect": "Ti vacancy", "site": ["Ti", "8h", 0.3064, 0.3759, 0], "charge": 0}, "method": {"name": "r²SCAN supercell, relaxed in a fixed cell", "program": "dft", "known_error": "In 25 pure metals the vacancy's energy was 0.3 eV from the measured one on average and up to 1.1 eV off; no alloy or metallic compound was checked, and of magnetic compounds only two oxides, whose O vacancies were 0.3 and 0.9 eV too high."}, "notes": ["It is in an antiferromagnetic supercell of 54 atoms that repeats every 9.8 Å.", "In the compound the chemical potential of Ti is at most its element's, and wherever it is lower, the vacancy costs less by as much.", "An element's sites are numbered in the order in which the structure lists them."], "caution": "The crystal's structure or ground state is in some doubt; see the notes after the results.", "values": {"formation_energy_with_its_atom_put_in_its_element_eV": 1.16, "the_same_with_no_atom_moved_eV": 1.29, "element_as": "ω-Ti (space group P6/mmm, lower in r²SCAN than its usual form)", "change_of_net_moment_muB": 2.1}, "structure": {"cell": {"a": 9.728, "c": 3.509}, "sites": [["Ti", "2a", 0, 0, 0], ["Ti", "8h", 0.3064, 0.3759, 0], ["Se", "8h", 0.0605, 0.2703, 0]], "relaxed_in": "r²SCAN", "starting_structure": "a calculated one from the Materials Project"}, "ground_state": {"method": "r²SCAN", "program": "dft", "energy_above_hull_meV_per_atom": 0, "magnetic_order": "antiferromagnetic", "kind_of_order_is_decided_in_this_method": false}, "notes_on_the_results": {"notes": ["Of the sites that DFT relaxed, the cheapest is Ti2.", "Relaxing moves the nearest atoms: 5 Se by 0.02 Å inwards on average; 2 Ti by 0.02 Å inwards on average.", "A learned potential (PET-OMat) gave DFT its first guesses, and found no other low minimum by pushing the atoms around this vacancy. Also relaxed: another Ti2, 0.17 eV higher (its largest move is Se's 0.09 Å); Ti1, 0.37 eV higher (its largest move is Ti's 0.10 Å).", "The remaining notes are on the crystal's structure and ground state.", "The magnetic order is undecided, since the lowest states are too close to rank with confidence. Only some starts reach its moments, and DFT often gives such a metal moments that the real one lacks, so this one's may not be real.", "In its magnetic order, a distortion strains the crystal by up to 1.3% and shifts atoms by up to 0.05 Å, which is averaged out in the structure that is given."]}, "run_times": {"this_property": ["The learned potential PET-OMat, relaxations of a supercell with a vacancy (53 atoms, 3 defect positions): 31 s on 16 vCPUs (AMD EPYC).", "r²SCAN relaxation in a fixed cell, 4 runs (3×3×3 k-mesh, spin-polarised): from 22 min to 28 min (both of those: 53 atoms, 4 steps) on 16 vCPUs, summing to 1.7 h.", "r²SCAN single point, 5 runs (spin-polarised): from 25 s (18 atoms, 81 k-points) to 22 min (53 atoms, 3×3×3 k-mesh) on 16 vCPUs (AMD EPYC), summing to 54 min.", "r²SCAN single point (53 atoms, 150 k-points, spin-polarised): 52 min on 32 vCPUs (AMD EPYC).", "Together these used 70 vCPU-hours.", "Its runs, timed or not, include those on the perfect crystal, but not any shared ones behind its element's energy."]}}